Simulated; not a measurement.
{"formula": "C11H8N3NiS4", "space_group": "P-1", "property": "relaxed structure and formation energy", "method": {"name": "r²SCAN+rVV10", "program": "dft", "known_error": "On molecular and organic crystals with hydrogen in our tests, none with a Hubbard U, it put 14 formation energies 0.1 eV per atom below their measured enthalpies, and made volumes 5% too small, on average. Its competing phases and elements may have used any of our builds. Put on one zero, their energies agreed within 0.13 meV per atom in nine of ten, but about one magnetic run in fifty ended in another state."}, "notes": ["The hull is built from a list of measured and predicted phases of these elements, in the same method. Most of those were relaxed by a learned potential and then loosely by DFT, which in a few left the potential's cell as it was.", "In our tests the cohesive energies of 22 transition metals missed by 0.4 eV per atom on average, and a compound carries its elements' errors in proportion.", "The formation energy leaves out zero-point energy, which matters with so much hydrogen, and in our tests those of compounds rich in N–H bonds lay 0.06 to 0.19 eV per atom below their measured enthalpies.", "The cohesive energy is relative to free atoms, and not to free molecules.", "An organic compound can lie far above the hull and still keep, since its bonds change only over high barriers.", "The groups are judged by their atoms' distances, and leave out bonds to metals.", "A label such as Ni1 counts that element's sites, in the structure's order.", "The formation energy is relative to ferromagnetic fcc Ni, graphite, N₂ molecules, H₂ molecules and orthorhombic S₈.", "Our list of phases has no other structure of this formula, so none was compared.", "Without a U, the gap in r²SCAN+rVV10 of a compound with moments on an open d shell can be several times too narrow.", "r²SCAN+rVV10 can choose the wrong magnetic order, or give one to a crystal that really has none."], "caution": "Some of these results are doubtful; see the notes after them.", "structure": {"cell": {"a": 8.36, "b": 9.006, "c": 9.734, "alpha": 82.96, "beta": 77.79, "gamma": 82.31}, "sites": [["Ni", "1a", 0, 0, 0], ["Ni", "1g", 0, 0.5, 0.5], ["C", "2i", 0.0312, 0.092, 0.6842], ["C", "2i", 0.1372, 0.9627, 0.6887], ["C", "2i", 0.227, 0.9007, 0.5657], ["C", "2i", 0.248, 0.3225, 0.9635], ["C", "2i", 0.2653, 0.2681, 0.3622], ["C", "2i", 0.2846, 0.4703, 0.9423], ["C", "2i", 0.3294, 0.3034, 0.4709], ["C", "2i", 0.3475, 0.1593, 0.272], ["C", "2i", 0.3559, 0.2143, 0.8925], ["C", "2i", 0.4272, 0.5079, 0.8487], ["C", "2i", 0.4691, 0.6034, 0.2207], ["N", "2i", 0.3008, 0.8462, 0.4658], ["N", "2i", 0.4143, 0.0705, 0.1962], ["N", "2i", 0.4925, 0.2543, 0.8041], ["H", "2i", 0.0128, 0.1554, 0.5854], ["H", "2i", 0.1381, 0.2892, 0.0352], ["H", "2i", 0.2024, 0.5565, 0.9984], ["H", "2i", 0.3394, 0.0961, 0.9039], ["H", "2i", 0.3562, 0.5852, 0.2959], ["H", "2i", 0.4477, 0.2503, 0.4915], ["H", "2i", 0.4566, 0.6229, 0.8294], ["H", "2i", 0.4298, 0.8279, 0.248], ["S", "2i", 0.0761, 0.3584, 0.3331], ["S", "2i", 0.0782, 0.8425, 0.1636], ["S", "2i", 0.1607, 0.8669, 0.8509], ["S", "2i", 0.2237, 0.4344, 0.5769]], "relaxed_in": "r²SCAN+rVV10", "before_relaxation": {"source": "a measured one from the Crystallography Open Database", "space_group": "P-1", "cell": {"a": 8.5, "b": 9.29, "c": 10.054, "alpha": 83.58, "beta": 76.04, "gamma": 81.09}, "sites": [["Ni", "1a", 0, 0, 0], ["Ni", "1g", 0, 0.5, 0.5], ["C", "2i", 0.0279, 0.0877, 0.6946], ["C", "2i", 0.1325, 0.9625, 0.6944], ["C", "2i", 0.2241, 0.9027, 0.5697], ["C", "2i", 0.2518, 0.3261, 0.9604], ["C", "2i", 0.2616, 0.2673, 0.3641], ["C", "2i", 0.2845, 0.4665, 0.937], ["C", "2i", 0.3241, 0.3017, 0.4659], ["C", "2i", 0.3465, 0.1573, 0.2723], ["C", "2i", 0.3586, 0.2198, 0.8922], ["C", "2i", 0.4215, 0.4992, 0.8445], ["C", "2i", 0.4752, 0.6087, 0.2218], ["N", "2i", 0.2986, 0.853, 0.4711], ["N", "2i", 0.4134, 0.072, 0.1984], ["N", "2i", 0.4898, 0.2539, 0.8037], ["H", "2i", 0.015, 0.1377, 0.6116], ["H", "2i", 0.1572, 0.303, 0.0226], ["H", "2i", 0.2131, 0.54, 0.9843], ["H", "2i", 0.3383, 0.1231, 0.9084], ["H", "2i", 0.3802, 0.5878, 0.2849], ["H", "2i", 0.4243, 0.2533, 0.4787], ["H", "2i", 0.444, 0.5952, 0.8269], ["H", "2i", 0.444, 0.8142, 0.2396], ["S", "2i", 0.0768, 0.3551, 0.3384], ["S", "2i", 0.081, 0.8449, 0.154], ["S", "2i", 0.1599, 0.869, 0.8479], ["S", "2i", 0.2208, 0.4326, 0.5704]]}}, "values": {"formation_energy_eV_per_atom": 0.069, "energy_above_hull_meV_per_atom": 280, "cohesive_energy_eV_per_atom": 4.93, "band_gap_eV": 0.42, "gap_is_direct": false, "least_direct_gap_eV": 1.2, "density_g_per_cm3": 1.74, "volume_Å3_per_atom": 13.08, "magnetic_order": "ferromagnetic", "kind_of_order_is_decided_in_this_method": false, "net_moment_μB_per_formula_unit": 1.0, "covalent_groups_of_non_metals_per_formula_unit": {"C3HNS2": 2, "C5H6N": 1}, "dimensions_of_bonding": 0, "is_polar": false, "nearest_neighbours_Å": {"N–H": 1.03, "C–H": 1.08, "C–N": 1.16, "C–C": 1.37, "C–S": 1.69, "Ni–S": 2.13}, "neighbours": {"Ni1 and Ni2": "4 S at 2.13 to 2.15 Å [NiS₄ square]", "C1 and C7": "1 H at 1.09 Å, 1 C at 1.37 Å and 1 S at 1.69 to 1.70 Å (C–C–S 120°)", "C2 and C5": "2 C at 1.37 to 1.41 Å (122° apart) and 1 S at 1.74 Å", "C3 and C8": "1 N at 1.16 Å and 1 C at 1.41 Å (N–C–C 178 to 179°)", "C4, C6 and C10": "1 H at 1.08 Å and 2 C at 1.38 to 1.39 Å (C–C–C 119 to 120°)", "C9 and C11": "1 H at 1.08 Å, 1 N at 1.34 Å and 1 C at 1.38 Å (N–C–C 119°)", "N1 and N2": "1 C at 1.16 Å", "N3": "1 H at 1.03 Å and 2 C at 1.34 Å (C–N–C 123°)", "H1, H2, H3, H4, H5, H6 and H7": "1 C at 1.08 to 1.09 Å", "H8": "1 N at 1.03 Å, facing 1 N at 2.17 Å (N–H···N 129°)", "S1, S2, S3 and S4": "1 C at 1.69 to 1.74 Å and 1 Ni at 2.13 to 2.15 Å (C–S–Ni 103 to 104°)"}, "lowest_mixture_of_other_formulas": [{"formula": "C", "share_of_atoms": 0.383}, {"formula": "(NH4)2S", "space_group": "Fm-3m", "share_of_atoms": 0.221, "formation_energy_eV_per_atom": -0.377, "structure_is_from": "OQMD"}, {"formula": "(NH4)2S5", "space_group": "P2_1/c", "share_of_atoms": 0.162, "formation_energy_eV_per_atom": -0.3, "structure_is_from": "the Materials Project"}, {"formula": "C3H6N6", "space_group": "P2_1/c", "share_of_atoms": 0.123, "formation_energy_eV_per_atom": -0.23}, {"formula": "NiS2", "space_group": "Pa-3", "share_of_atoms": 0.111, "formation_energy_eV_per_atom": -0.46, "structure_is_from": "the Materials Project"}], "energy_above_that_mixture_meV_per_atom": 280}, "measured": ["Measured at an unlisted temperature: a = 8.500 Å, b = 9.290 Å, c = 10.054 Å, α = 83.58°, β = 76.04° and γ = 81.09° (Crystal Growth & Design, 2003; COD 4505752). The relaxed volume is 6.9% smaller. In the measured cell, the relaxed fractional coordinates put every atom but H within 0.12 Å of its measured place, and every H within 0.30 Å. A measured place of H is often rough, above all where it was found with X-rays, which hardly see H and put it too near the atom that it is bonded to. One C atom's nearest N in the measured crystal lies at 1.14 Å, and in the relaxed one those two lie 1.16 Å apart. Either the calculation or the measurement may be at fault, since published coordinates are often much less sure than the cell."], "notes_on_the_results": {"notes": ["DFT reaches this structure both by itself and after a learned potential has taken the relaxation's first steps. No distortion of lower symmetry was looked for, except any that an order of spins or orbitals brings, so the crystal may be unstable against one.", "Another state ties with parallel spins, which are shown by convention.", "The lowest orders that were compared lie within 1 meV per magnetic atom of each other, so in this method the crystal would order only below about 10 K, if at all, unless other pairs of spins couple more strongly.", "Its volume ends 7% smaller than in the measured structure from which it began. The calculation leaves out thermal and zero-point expansion.", "The strongest bonds, judged by their lengths, form separate NiC₆N₂H₂S₄ and C₅H₆N groups, and the shortest contact between those is N–H at 2.17 Å. Between atoms other than H it is N–N at 2.93 Å.", "The magnetic order is undecided, since the lowest states are too close to rank with confidence.", "The gap depends on the order: in r²SCAN+rVV10 and on the same k-points, another state, with opposed spins and no net moment, has a gap that is 0.08 eV wider.", "The band gap runs from the top of the valence bands at the zone-boundary point k = (0, 0.5, 0.5) in the majority spin to the bottom of the conduction bands at the zone-boundary point k = (0.5, 0, 0) in the other. The least direct gap within one spin lies at the zone-boundary point k = (0.5, 0, 0.5). Here k is in the reciprocal axes of the conventional cell."]}, "run_times": {"relaxation_and_ground_state": ["The learned potential PET-OMat, first guess at the structure, which DFT may not use (54 atoms): 34 s on 4 vCPUs (AMD EPYC).", "r²SCAN+rVV10 single point, 20 runs: from 14 s (54 atoms, 3×3×3 k-mesh, light settings) to 98 s (54 atoms, 96 k-points, spin-polarised) on 16 vCPUs, summing to 8.9 min.", "r²SCAN+rVV10 relaxation, 7 runs (spin-polarised): from 27 s (54 atoms, 36 k-points, 2 steps) to 2.2 min (54 atoms, 3×3×3 k-mesh, 16 steps) on 16 vCPUs (AMD EPYC), summing to 6.9 min.", "r²SCAN+rVV10 single point with band energies, 2 runs (54 atoms, 64 k-points, spin-polarised): 81 s (bands at 75 k-points) and 82 s (bands at 130 k-points) on 16 vCPUs (AMD EPYC).", "Together these used 5.0 vCPU-hours."]}}